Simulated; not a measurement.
{"formula": "Ca6MgGa2", "space_group": "Immm", "property": "Bader charges", "method": {"name": "r²SCAN, with Bader's analysis of the density", "program": "our DFT code", "known_error": "In our tests on over 100 crystals, our DFT code's and VASP's mean charges of an element differed by 0.01 e in the median, and by about 0.3 e at most, in perchlorates, where our DFT code's match a calculation with all the electrons."}, "notes": ["Sites are numbered by element in the order of the structure's list, and are given only where an element's atoms differ by 0.05 e or more.", "A Bader charge is not an oxidation state: in a salt it's usually smaller, and in an alloy it also counts how the atoms share the space.", "Our own script averages the atoms' charges, and gives any maximum of the density on a bond between two like atoms of a non-metal or metalloid to those atoms."], "caution": "Some of these results are doubtful; see the notes after them.", "values": {"mean_charges_e": null}, "structure": {"cell": {"a": 10.116, "b": 10.189, "c": 11.45}, "sites": [["Ca", "8l", 0, 0.1979, 0.2495], ["Ca", "8m", 0.3231, 0, 0.3386], ["Ca", "8n", 0.2899, 0.1851, 0], ["Mg", "2a", 0, 0, 0], ["Mg", "2c", 0.5, 0.5, 0], ["Ga", "4g", 0, 0.2984, 0], ["Ga", "4j", 0.5, 0, 0.1163]], "relaxed_in": "r²SCAN", "starting_structure": "a calculated one from the Alexandria database"}, "ground_state": {"method": "r²SCAN", "program": "our DFT code", "energy_above_hull_meV_per_atom": 33, "magnetic_order": "ferromagnetic"}, "notes_on_the_results": {"notes": ["A run for this analysis departs from the ground state's: a moment differs by 1.01 μB. So one of the two isn't converged, or they are in different states. For that reason its figures, which follow, don't count as the crystal's values.", "Bader charges, in e, as each element's mean: Ca +1.18, Mg −1.82 and Ga −2.64.", "Where an element's atoms differ, their charges by site are: Ca1 +1.12, Ca2 +1.19, Ca3 +1.25, Mg1 −0.26, Mg2 −3.39, Ga1 −2.94 and Ga2 −2.34.", "The atoms' regions have mean volumes, in Å³, of: Ca 20.2, Mg 63.5 and Ga 55.3.", "The remaining notes are on the crystal's structure and ground state.", "DFT often gives a metal weak moments that the real one lacks, so this one's may not be real."]}, "run_times": {"this_property": ["Our DFT code, r²SCAN single point with Bader charges, 2 runs (18 atoms, 192 k-points, spin-polarised): 3.4 to 4.3 min each on 16 vCPUs (AMD EPYC)."]}}